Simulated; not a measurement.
{"formula": "Gd3Si2O8Br", "space_group": "Ima2", "property": "effective masses", "method": {"name": "r²SCAN without spin–orbit coupling or phonons, as the bare bands' conductivity masses, averaged over each edge's carriers at 300 K", "program": "The DFT code and BoltzTraP2 26.3.1"}, "notes": ["A carrier's mass is the harmonic mean over directions.", "The distance to the next band is the least at one k-point, among the states within 0.1 eV of the edge.", "Spin–orbit coupling on its heavy atoms can change the masses markedly.", "The moments are held in their order, which a real crystal may have lost at 300 K. Another order, even of nearly the same energy, can halve or double a heavy mass.", "Values are capped at 50 mₑ. A heavier mass is only rough, and the interpolation's noise can make it far too light.", "Coordinates of k are in the reciprocal axes of the conventional cell.", "The remaining notes are on the crystal's structure and ground state.", "The gap in r²SCAN is typically 20 to 30% too narrow, by our tests.", "r²SCAN can choose the wrong magnetic order, or give one to a crystal that really has none."], "caution": "Some of these results are doubtful; see the notes after them.", "structure": {"cell": {"a": 18.159, "b": 6.268, "c": 6.973}, "sites": [["Gd", "4b", 0.25, 0.1299, 0], ["Gd", "8c", 0.0889, 0.6285, 0.2218], ["Si", "8c", 0.0994, 0.1217, 0.2317], ["O", "8c", 0.0318, 0.2107, 0.7204], ["O", "8c", 0.0949, 0.5493, 0.9045], ["O", "8c", 0.1146, 0.5279, 0.5422], ["O", "8c", 0.1747, 0.2273, 0.7419], ["Br", "4b", 0.25, 0.7516, 0.2626]], "relaxed_in": "r²SCAN", "starting_structure": "a calculated one from the Materials Project"}, "values": {"electron_mass_mₑ": "over 50", "electron_masses_by_direction_mₑ": {"along b": 28, "along c": "over 50", "along a": "over 50"}, "electron_density_of_states_mass_mₑ": 24, "effective_density_of_conduction_states_at_300_K_per_cm3": 3e+21, "conduction_bottom_at": "zone-boundary point k = (1, 0, 0)", "distance_to_the_next_conduction_band_of_its_spin_eV": 0.0, "hole_mass_mₑ": 2.1, "hole_masses_by_direction_mₑ": {"along c": 0.79, "along b": 6.0, "along a": 42}, "hole_density_of_states_mass_mₑ": 4.4, "effective_density_of_valence_states_at_300_K_per_cm3": 2.3e+20, "valence_top_at": "near k = (1, 0.44, 0)", "distance_to_the_next_valence_band_of_its_spin_eV": 0.13}, "ground_state": {"method": "r²SCAN", "program": "dft", "energy_above_hull_meV_per_atom": 0, "magnetic_order": "antiferromagnetic"}, "notes_on_the_results": {"notes": ["Electrons, whose edge lies at the zone-boundary point k = (1, 0, 0): 27.6 mₑ along b, 380 along c and 59000 along a, with a harmonic mean of 77. Their density-of-states mass, with all bands and valleys, is 24.5 mₑ. At the edge's own wavevector, the next band of its spin lies 0.05 eV higher. Among the states within 0.1 eV of the edge, that vertical distance falls to zero.", "HSE06 puts the conduction bottom at zone-boundary point k = (0.5, 0.5, 0), so the electrons' masses may differ from these.", "HSE06 puts the valence top at zone-boundary point k = (0.5, 0.5, 0), so the holes' masses may differ from these.", "The conduction bottom is probably gadolinium's empty 4f level, as it chiefly was in 161 of the 162 similar crystals with such heavy electrons whose edges we analysed. The electrons' masses then depend strongly on where that level falls, and in one repeat a second code's was nearly three times as heavy."], "on_the_method": {"known_error": "We have no test on magnets or on bands as narrow as its electrons', whose masses depend strongly on the functional, and whose real carriers often hop as small polarons."}}, "run_times": {"this_property": ["r²SCAN single point with band energies, 8 runs (28 atoms, 120 k-points, spin-polarised): from 58 s (bands at 2 k-points) to 4.5 min (bands at 160 k-points) on 16 vCPUs, summing to 22 min.", "BoltzTraP2, band interpolation and Boltzmann transport (28 atoms, 20 bands, 426 irreducible k-points): 7 s on 4 vCPUs (Intel Xeon).", "Together these used 5.8 vCPU-hours."]}}